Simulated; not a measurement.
{"formula": "Ni(NH3)2Br2", "space_group": "C2/m", "property": "refractive index and optical absorption", "method": {"name": "r²SCAN+U+rVV10 by independent particles, moved to HSE06's gap, without excitons, local fields, phonons or spin–orbit coupling", "program": "dft", "known_error": "We have no test on magnets, and in our tests on 54 other crystals with direct gaps over 1.2 eV, it missed the refractive index measured below the gap by 3% on average."}, "notes": ["In a magnet one shift for all transitions is crude, and those within an ion's own shell, which colour many such crystals, are missing. Local fields would lower the index and the absorption most for light polarised perpendicular to its chains.", "The onsets share the error of HSE06's gap. In our tests on 44 magnetic insulators of 3d metals, HSE06 missed the measured gap, mostly an edge of absorption, by 0.7 eV on average, and was usually too wide.", "The remaining notes are on the crystal's structure and ground state.", "In our tests on oxides of divalent Mn or Ni, the gap in r²SCAN with a U was mostly too narrow, by up to 1.8 eV.", "r²SCAN+U+rVV10 can choose the wrong magnetic order, or give one to a crystal that really has none."], "caution": "The crystal's structure or ground state is in some doubt; see the notes after the results.", "structure": {"cell": {"a": 8.286, "b": 8.116, "c": 3.833, "beta": 91.07}, "sites": [["Ni", "2a", 0, 0, 0], ["N", "4i", 0.2452, 0, 0.0048], ["H", "4i", 0.2922, 0, 0.7617], ["H", "8j", 0.207, 0.3995, 0.8709], ["Br", "4h", 0, 0.2238, 0.5]], "relaxed_in": "r²SCAN+U+rVV10 (U = 2.4 eV on Ni)", "starting_structure": "a calculated one from the Alexandria database"}, "values": {"refractive_index_at_long_wavelengths": 1.81, "electronic_permittivity": 3.27, "refractive_index_at_589_nm": 1.85, "refractive_index_at_589_nm_by_polarisation": {"at 6° from a": 1.76, "along b": 1.87, "nearly perpendicular to the ab plane": 1.9}, "birefringence_at_long_wavelengths": 0.118, "birefringence_at_589_nm": 0.136, "abbe_number": 29, "onset_of_direct_absorption_at_1_per_μm_eV": 3.89, "onset_above_band_gap_eV": 0.04, "onset_of_direct_absorption_at_10_per_μm_eV": 4.64, "direct_absorption_at_589_nm_per_μm": 0, "efficiency_of_an_ideal_solar_cell_0.5_μm_thick_by_direct_absorption_percent": 0.1}, "ground_state": {"method": "r²SCAN+U+rVV10", "program": "dft", "energy_above_hull_meV_per_atom": 0, "magnetic_order": "antiferromagnetic"}, "notes_on_the_results": {"notes": ["Every transition is moved up by 0.98 eV, which makes the least direct gap 3.86 eV, as in HSE06. That is also its band gap, to within 0.02 eV.", "The transition across r²SCAN+U+rVV10's least direct gap is weak: its Kane energy 2|p|²/m is 0.02 eV, as a mean over polarisations. The first transition at that point whose mean Kane energy is 1 eV or more lies 1.26 eV higher.", "The polarisations' onsets lie close together: their spread, from where one reaches 1 per μm to where all do, is 0.08 eV.", "Up to 11 eV, the mean ε₂, smoothed by 0.1 eV, has peaks of 2.0 at 5.0 eV, 1.2 at 6.2 eV, 1.8 at 6.7 eV and 4.5 at 9.6 eV.", "The remaining notes are on the crystal's structure and ground state.", "The lowest calculated mixture of competing phases rests on the fitted energy of Ni, with which that metal's compounds are usually off by 0.1 eV for each of its atoms, and seldom by over 0.3. Alloys and other metal-rich compounds of Ni are left out in r²SCAN+U+rVV10, and one of them might lower the mixture."]}, "run_times": {"this_property": ["HSE06 single point with band energies (22 atoms, 45 k-points, bands at 10 k-points, spin-polarised): 53 s on 16 vCPUs (Intel Xeon).", "r²SCAN+U+rVV10 single point with independent-particle optics (22 atoms, 160 k-points, 80-point k-mesh for the optics, 117 bands, k·p interpolation between the k-points, spin-polarised): 26 s on 16 vCPUs (AMD EPYC).", "r²SCAN+U+rVV10 single point with independent-particle optics (22 atoms, 160 k-points, 1 k-point for the optics, 43 empty bands, spin-polarised): 19 s on 16 vCPUs (AMD EPYC).", "Together these used 26 vCPU-minutes."]}}